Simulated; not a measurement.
{"formula": "Ni3Pt", "space_group": "P4/mmm", "property": "magnetic moments under pressure", "method": {"name": "r²SCAN, from cells of slightly less and more volume with the shape and atoms relaxed, at 0 K", "program": "dft", "known_error": "In our tests of r²SCAN on three strongly magnetic metals, the net moment's fall with pressure was within 12% of the measured one in two of them, but three times too small in YFe₂, and in 29 crystals whose d ln m/d ln V was 1 or more, another meta-GGA found no magnetic order in half, and typically differed by a factor of two in the rest."}, "notes": ["The values leave out spin–orbit coupling.", "The remaining notes are on the crystal's structure and ground state.", "r²SCAN can give a metal moments that are too large, or that the real one lacks, and can choose the wrong order."], "values": {"log_moment_slope_with_log_volume": 1.08, "hydrostatic_bulk_modulus_GPa": 221}, "structure": {"cell": {"a": 2.628, "c": 6.896}, "sites": [["Ni", "1a", 0, 0, 0], ["Ni", "2h", 0.5, 0.5, 0.2318], ["Pt", "1b", 0, 0, 0.5]], "relaxed_in": "r²SCAN", "starting_structure": "a calculated one from the Alexandria database"}, "ground_state": {"method": "r²SCAN", "program": "dft", "energy_above_hull_meV_per_atom": 69, "magnetic_order": "ferromagnetic"}, "notes_on_the_results": {"notes": ["With 2% less and more volume (steps of 0.02 in ln V), and the shape and atoms relaxed, in the same magnetic order, the pressure changes by +4.64 and −4.19 GPa, which is a bulk modulus of 221 GPa. Each 1% of volume changes a by 0.26% and c by 0.48%.", "The integral of the spin density's size, which is 0.78 μB per atom, changes by −2.11% when squeezed and by +2.20% when stretched, so d ln m/d ln V is 1.08. The net moment changes by −0.047 and +0.051 μB per formula unit.", "The remaining notes are on the crystal's structure and ground state.", "The crystal lies 69 meV per atom above another structure of this formula, one from the Materials Project in space group Pm-3m."]}, "run_times": {"this_property": ["r²SCAN relaxation in a fixed cell, 7 runs (4 atoms, 4,332 k-points, spin-polarised): from 11 s (1 step) to 55 s (3 steps) on 16 vCPUs, summing to 3.3 min."]}}